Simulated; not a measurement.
{"title": "Selective deposition: binding and first reactions of PhNMe₂ [N,N-dimethylaniline] on bare W(110)", "notation": "A star marks what is bound to the surface.", "series": [{"series": "Selective deposition: PhNMe₂ [N,N-dimethylaniline] on each surface", "what_changes": "the surface"}, {"series": "Selective deposition: each inhibitor on bare W(110)", "what_changes": "the inhibitor"}], "method": {"slab": "The slab was cut from the bulk crystal, with 4 atomic layers. The lowest 2 are held at the bulk's places. For this record DFT relaxed all but the 32 held atoms of the slab's 64 (W₆₄), in a periodic cell of 10.95 by 10.95 Å at 109° (1.13 nm²) that is 27.5 Å high.", "dft": "Plane-wave PAW DFT, with a cutoff of 510 eV (around which the plane waves fade out), a 3×3 mesh of k-points centred on Γ, Gaussian smearing of 0.2 eV and a dipole correction. Each gas is one molecule in a box, at the same cutoff. Structures were converged on r²SCAN+rVV10's own forces, to 0.03 eV/Å unless a doubt says otherwise, by our optimiser, in which a learned potential only chooses the next point. Each energy is then a single point with a search for lower electronic states, magnetic ones included. The values in optB88-vdW, rev-vdW-DF2 and RPBE are such single points on r²SCAN+rVV10's structures, and not those methods' own minima or saddles. RPBE has no dispersion term, so can put a state that dispersion binds, as it does a large adsorbed molecule, far too high.", "search_for_poses": "Poses of the whole molecule were proposed by the learned potential PET-MAD-S 1.6.0 and another learned potential, from 240 starts and by brief heating. DFT relaxed 6 of the lowest. The bound state is the lowest that stayed whole, of those and of the reactions' own starts, and a lower one may exist.", "search_for_reactions": "The sorts of reaction were chosen by rule, from the molecule's groups and the face's sites. Each was searched with the potential PET-MAD (PET-MAD-S 1.6, learned from r²SCAN without spin), with D3(BJ) added, from many docked starts at a few sites of each kind and from the lowest poses, by climbing from half-made bonds and by driving them. DFT followed the likeliest paths of the likeliest sorts, going by their tops and by how firmly their products are held. A product is its own path's, and a lower one may lie at another site. A saddle has a negative curvature in DFT, and was followed down on both sides. No barrier was searched for between the gas, the bound state and a path's own start. A lower path, or another reaction altogether, may exist.", "warnings": "The optimiser's points go through the program's interface for dynamics, which can warn of a trajectory's energy whenever the search jumps to an unrelated structure. A real change of electronic state at a given structure shows against its single point, and is then listed as a doubt.", "states": "All of these are r²SCAN+rVV10's, unless a key names another method. An atom's number is its place in the cell, and a bonded neighbour is any atom within about 1.3 times the sum of the covalent radii, which at a saddle can be a mere contact. Energies count from the surface before the step, with any arriving gas far away. An imaginary wavenumber is from DFT's curvature along a direction that the optimiser's model gave, so its size is a lower limit. Where a molecule has no bound empty level, its LUMO is a state of its box. A d band's centre is taken from 10 eV below the Fermi level to 5 eV above. The dipole is the whole cell's, and is positive where its positive end is on top. Lists of vibrations hold the other atoms still, and so can give a smaller imaginary one. Positions are those of the molecule and the atoms that hold it, with the vacuum along +z."}, "known_errors": ["This method's transition states missed our check against measurements: r²SCAN+rVV10 put 18 of 19, mostly of small molecules on silicon and metals, lower against the gas than experiments do, and was off by 0.38 eV on average (76% of their mean size, or 3.7 decades in a rate at 250 °C), and rev-vdW-DF2 by 0.30 eV (59%). A second check judged r²SCAN+rVV10's mean errors by pass marks that we fixed beforehand. Its measurements are mostly of small molecules, and its desorptions mostly of weakly bound ones, near 200 K. The 55 free-energy barriers to desorption from metals were 22% off, mostly too high, which passes, but is no better than guessing one value for all (rev-vdW-DF2 was 30% off, mostly too low, and misses). Without Au and Ag r²SCAN+rVV10's error is 32%, which would miss. The 31 on bare oxides and graphite were 18% off, which passes (rev-vdW-DF2 was 29% off, and misses). The 20 prefactors of desorption were 1.5 decades off, mostly too high, which only just passes, but is no better than guessing one value for all. The 16 free-energy barriers to a first reaction on metals were 26% off, mostly too low, which misses (rev-vdW-DF2 was 26% off, mostly too low, and misses). The 14 free-energy barriers to a layer's decomposition on metals were 51% off, mostly too high, which misses, and is no better than guessing one value for all (rev-vdW-DF2 was 50% off, and misses). The worst was four times too high, in a perfect layer that left its fragments no free site, and 3 more layers gave no value. The 10 chances that a precursor reacts at a collision were 4.2 decades off, too high in 8, which misses, and is no better than guessing one value for all (rev-vdW-DF2 was 4.0 decades off, too high in 8, and misses). About half of those references are our estimates from the dose that saturates a face, whereas the calculation is for its best site. The 12 chances that H₂ or CH₄ reacts at a collision with a metal were 1.6 decades off, too high in 12, which passes (rev-vdW-DF2 was 1.0 decades off, too high in 10, and passes). The 43 full layers' densities were 27% off, which misses. On metals the outcome was right for 42 of 43 molecules that react on heating, and 18 of 27 that leave whole, which misses. Another 5 of its slowest cases hadn't ended. No rate was checked for a precursor of Mo, Ru or Hf, on a native oxide, or for any precursor on a layer.", "In r²SCAN+rVV10, 39 bound states moved by 0.02 eV on average (1% of the binding), and by 0.2 eV at most. The tops of 34 fastest reactions moved by 0.11 eV (11% of the barrier): four were lower by 0.1 to 0.5 eV, and three were higher, the worst by 0.8 and 1.2 eV. Once a slower reaction's top fell by 0.5 eV, which made it the fastest. Both searches share their potentials and their rules for sites, so they can miss the same path.", "Outside the rates, energies are electronic ones, extrapolated to no smearing, with no zero-point, thermal or entropy terms and no spin–orbit coupling. They hold for this slab and coverage, and the slab's size wasn't varied for this case.", "The face is one ideal slab, without steps, defects or impurities other than any that its description names, and it carries one such molecule in each cell.", "These are calculated steps on ideal slabs, and no forecast of whether or where a film grows, even where the methods agree. A rule that we built on such steps called 22 of 50 published cases of selective deposition rightly (44%), where always saying “no selectivity” gets 25."], "binding": {"value": {"quantity": "adsorption energy, which is negative where it binds. With its sign turned it's the barrier to desorption, if none lies in the way of adsorption", "eV": {"r²SCAN+rVV10": -3.79, "optB88-vdW": -2.99, "rev-vdW-DF2": -3.26, "RPBE": -1.0}, "agreement": "The slab's 3 methods with dispersion agree on the sign, and span 0.80 eV, or 21% of r²SCAN+rVV10's value. RPBE, without dispersion, has the same sign as r²SCAN+rVV10."}, "relaxed_poses_above_the_lowest_in_r²SCAN+rVV10_eV": "0.00, 0.00, 0.15, 0.46, 0.66, 0.86. These are the relaxations' own energies, before any search for a lower magnetic state.", "held_by": "9 bonds between its C and the face's W and 1 bond between its N and the face's W", "shortest_distances_Å": {"its C to the face's W": 2.19, "its N to the face's W": 2.33}, "its_most_stretched_bond": "N–C, by 6%", "states": {"the surface alone": {"bonded_neighbours_Å": {"W60": "10 W at 2.68 to 3.16", "W64": "10 W at 2.68 to 3.16"}, "bader_charges_e": {"W60": -0.06, "W64": -0.06}, "work_function_eV": 4.99, "d_band_centres_from_the_fermi_level_eV": {"W60": -0.2, "W64": -0.2}, "dipole_e_Å": 0.06}, "the free molecule": {"bonded_neighbours_Å": {"N66": "C68 1.38, C67 1.45, C65 1.45", "C69": "H80 1.08, C70 1.39, C68 1.41", "C73": "H84 1.08, C72 1.39, C68 1.41"}, "bader_charges_e": {"N66": -1.19, "C69": -0.03, "C73": -0.03}, "homo_lumo_gap_eV": {"r²SCAN+rVV10": 4.02}}, "the bound molecule": {"bonded_neighbours_Å": {"W60": "C69 2.19, C70 2.50, C68 2.51, 10 W at 2.73 to 3.17", "W64": "C73 2.19, C72 2.56, 10 W at 2.72 to 3.22", "N66": "C68 1.47, C65 1.48, C67 1.48, W59 2.33", "C69": "H80 1.08, C68 1.44, C70 1.47, W60 2.19", "C73": "H84 1.08, C72 1.46, C68 1.47, W64 2.19"}, "bader_charges_e": {"W60": 0.32, "W64": 0.32, "N66": -1.08, "C69": -0.21, "C73": -0.22, "sum over the atoms from the gas": -1.16}, "work_function_eV": 3.54, "dipole_e_Å": 0.96}}, "vibrations": {"method": "r²SCAN+rVV10, harmonic, with imaginary wavenumbers written as negative", "moving_atoms": "C8H11N", "zero_point_energy_less_the_reactants_eV": -0.08, "wavenumbers_per_cm": [3186, 3179, 3152, 3127, 3118, 3106, 3061, 3058, 2980, 2974, 2837, 1497, 1475, 1466, 1457, 1445, 1410, 1402, 1367, 1357, 1334, 1281, 1254, 1247, 1180, 1158, 1130, 1101, 1086, 1067, 1014, 1003, 968, 927, 898, 890, 859, 745, 720, 681, 657, 613, 567, 559, 521, 517, 490, 446, 429, 381, 364, 297, 280, 264, 232, 212, 194, 156, 109, 77]}, "positions_Å": "W57 5.43 15.50 12.65; W59 7.33 10.33 12.74; W60 6.37 12.92 12.70; W61 8.22 15.48 12.73; W64 9.18 12.90 12.75; C65 8.52 10.22 15.75; N66 7.40 10.84 15.02; C67 6.16 10.46 15.74; C68 7.55 12.29 14.82; C69 6.37 13.12 14.87; C70 6.56 14.55 14.58; C71 7.84 15.20 14.88; C72 8.99 14.33 14.86; C73 8.88 12.88 14.92; H74 9.47 10.39 15.24; H75 8.35 9.14 15.77; H76 8.57 10.61 16.77; H77 6.18 10.87 16.76; H78 6.11 9.38 15.77; H79 5.28 10.83 15.22; H80 5.48 12.81 15.40; H81 5.68 15.16 14.87; H82 7.87 16.11 15.46; H83 9.93 14.74 15.24; H84 9.64 12.37 15.49"}, "reactions": [{"sort": "scission of one of its C–H bonds", "equation": "PhNMe₂ → C₈H₁₀N* + H*, by C–H scission", "reacting_bonds": {"where_the_path's_search_began": "at a C bonded to three H and one N, with the molecule's H brought to a W atom bonded to ten W, and its C to a W atom bonded to ten W", "bonds_to_break": ["C65–H74"], "pairs_that_the_search_drew_together": ["H74–W63", "C65–W59"]}, "outcome": "One saddle was found on the path.", "values": [{"quantity": "barrier, from the bound molecule to the highest saddle", "eV": {"r²SCAN+rVV10": 0.83, "optB88-vdW": 0.9, "rev-vdW-DF2": 0.8, "RPBE": 0.91}, "agreement": "The slab's 3 methods with dispersion span 0.10 eV, or 12% of r²SCAN+rVV10's value."}, {"quantity": "energy of the highest saddle, from the reactants apart", "eV": {"r²SCAN+rVV10": -2.96, "optB88-vdW": -2.09, "rev-vdW-DF2": -2.46, "RPBE": -0.09}, "agreement": "The slab's 3 methods with dispersion agree on the sign, and span 0.87 eV, or 29% of r²SCAN+rVV10's value. RPBE, without dispersion, has the same sign as r²SCAN+rVV10."}, {"quantity": "reaction energy with all the products on the surface, from the reactants apart", "eV": {"r²SCAN+rVV10": -4.55, "optB88-vdW": -3.47, "rev-vdW-DF2": -3.88, "RPBE": -1.47}, "agreement": "The slab's 3 methods with dispersion agree on the sign, and span 1.08 eV, or 24% of r²SCAN+rVV10's value. RPBE, without dispersion, has the same sign as r²SCAN+rVV10."}], "states": [{"state": "the path's start", "is": "a minimum", "energy_eV": -3.79, "lengths_Å": {"C65–H74": 1.09, "H74–W63": 2.68, "C65–W59": 3.23}, "bonded_neighbours_Å": {"W59": "N66 2.33, 10 W at 2.74 to 3.19", "W63": "10 W at 2.66 to 3.17", "C65": "H75 1.09, H74 1.09, H76 1.10, N66 1.48", "H74": "C65 1.09"}, "bader_charges_e": {"W59": 0.22, "W63": -0.06, "C65": 0.34, "H74": 0.01, "sum over the atoms from the gas": -1.16}, "work_function_eV": 3.54, "dipole_e_Å": 0.96, "other_bonds_since_the_reactants": "W57–C70, W59–N66, W60–C68, W60–C69, W60–C70, W61–C70, W61–C71, W61–C72 and 2 more formed"}, {"state": "the saddle", "is": "a saddle", "energy_eV": -2.96, "lengths_Å": {"C65–H74": 1.44, "H74–W63": 1.79, "C65–W59": 2.99}, "imaginary_wavenumber_per_cm": 1092, "bonded_neighbours_Å": {"W59": "N66 2.27, 10 W at 2.72 to 3.21", "W63": "H74 1.79, C65 2.44, 10 W at 2.70 to 3.20", "C65": "H75 1.09, H76 1.10, N66 1.50, W63 2.44", "H74": "W63 1.79"}, "bader_charges_e": {"W59": 0.24, "W63": 0.16, "C65": 0.1, "H74": -0.09, "sum over the atoms from the gas": -1.51}, "work_function_eV": 3.61, "dipole_e_Å": 0.92, "other_bonds_since_the_reactants": "W57–C70, W59–N66, W60–C68, W60–C69, W60–C70, W61–C71, W61–C72, W64–C68 and 2 more formed"}, {"state": "the path's end", "is": "a minimum", "energy_eV": -4.55, "lengths_Å": {"C65–H74": 3.27, "H74–W63": 2.05, "C65–W59": 2.3}, "bonded_neighbours_Å": {"W59": "N66 2.20, C65 2.30, 10 W at 2.73 to 3.19", "W63": "H74 2.05, C65 2.43, 10 W at 2.69 to 3.22", "C65": "H75 1.09, H76 1.11, N66 1.46, W59 2.30, W63 2.43", "H74": "W51 1.90, W63 2.05, W52 2.06"}, "bader_charges_e": {"W59": 0.33, "W63": 0.27, "C65": -0.08, "H74": -0.5, "sum over the atoms from the gas": -2.11}, "work_function_eV": 3.58, "dipole_e_Å": 0.94, "other_bonds_since_the_reactants": "W51–H74, W52–H74, W57–C70, W59–N66, W60–C68, W60–C69, W60–C70, W61–C70 and 6 more formed"}], "vibrations_at_its_top": {"method": "r²SCAN+rVV10, harmonic, with imaginary wavenumbers written as negative", "moving_atoms": "C8H11NW", "zero_point_energy_less_the_reactants_eV": -0.26, "wavenumbers_per_cm": [3170, 3161, 3152, 3128, 3121, 3101, 3047, 2993, 2960, 2907, 1869, 1486, 1471, 1454, 1424, 1387, 1352, 1340, 1321, 1278, 1265, 1249, 1225, 1165, 1134, 1122, 1098, 1076, 1016, 980, 964, 918, 881, 869, 840, 809, 751, 718, 669, 652, 643, 610, 570, 557, 538, 522, 474, 459, 415, 377, 319, 302, 271, 244, 240, 199, 164, 153, 134, 128, 105, 100, -1094]}, "positions_Å": {"the saddle": "W57 -1.86 5.15 12.67; W59 0.01 0.01 12.73; W60 -0.90 2.59 12.72; W61 0.92 5.18 12.70; W63 2.76 -0.03 12.72; W64 1.89 2.61 12.70; C65 1.94 -0.02 15.02; N66 0.55 0.53 14.87; C67 -0.31 0.03 15.97; C68 0.53 2.00 14.72; C69 -0.73 2.71 14.88; C70 -0.68 4.16 14.63; C71 0.56 4.91 14.85; C72 1.78 4.16 14.76; C73 1.81 2.70 14.86; H74 3.24 0.19 14.43; H75 1.84 -1.08 15.18; H76 2.38 0.42 15.93; H77 0.03 0.43 16.93; H78 -0.25 -1.06 15.96; H79 -1.35 0.31 15.78; H80 -1.54 2.30 15.47; H81 -1.59 4.69 14.96; H82 0.54 5.82 15.44; H83 2.70 4.64 15.12; H84 2.60 2.26 15.44", "the path's end": "W51 5.47 -0.02 12.66; W52 4.59 2.58 12.65; W57 -1.86 5.18 12.65; W59 0.01 0.01 12.75; W60 -0.93 2.60 12.69; W61 0.92 5.16 12.74; W63 2.74 -0.04 12.69; W64 1.86 2.61 12.73; C65 1.30 -0.32 14.62; N66 0.14 0.53 14.88; C67 -0.77 0.07 15.94; C68 0.31 1.97 14.73; C69 -0.89 2.78 14.84; C70 -0.72 4.22 14.59; C71 0.56 4.87 14.89; C72 1.72 4.02 14.86; C73 1.64 2.56 14.90; H74 4.21 0.89 13.76; H75 1.16 -1.27 15.13; H76 2.26 0.09 14.97; H77 -0.40 0.38 16.93; H78 -0.83 -1.01 15.88; H79 -1.77 0.47 15.77; H80 -1.75 2.45 15.42; H81 -1.60 4.82 14.89; H82 0.58 5.77 15.48; H83 2.66 4.43 15.22; H84 2.37 2.04 15.50"}}], "rates": {"about": "Rates are by transition-state theory, from each named method's energies on r²SCAN+rVV10's structures, with a value for each temperature. The spread is the range of the methods' logarithms. rev-vdW-DF2 and optB88-vdW are close kin, so their agreement shows little. Gases are ideal, with their translation, rigid rotation, symmetry number and spin. Calculated vibrations are r²SCAN+rVV10's harmonic ones, of the whole molecule and of the surface's light atoms that it engages. A small imaginary one counts as real, and any under 50 cm⁻¹ is raised to that. Every site is taken to cover 0.2 nm², to match the calculated one, to ignore its neighbours and to trap each molecule that strikes it while it's empty. Desorption follows from that by detailed balance. “At once” marks a constant over kT/h, about 10¹³ s⁻¹, where this theory fails and no spread is given. A reaction's rate is how fast an unreacted site is converted for good, if that were its only reaction. A product can fall back until its by-product leaves, or until a further step uses it up, which is assumed to take a second. Only the time that a site spends unreacted is counted, so a rate can exceed that step's. An H atom that splits off an arriving molecule on a metal is assumed not to return. The rate includes the wait for a molecule, so it can't exceed the collisions, and methods that all reach that limit may still differ on the barrier. Tunnelling, other conformers and a weakly bound molecule's free gliding are left out, so the spread isn't the whole error. These are single steps on an ideal face, and not rates of growth.", "celsius": [150, 250, 350, 450], "gas_pressure_Pa": 10, "log10_collisions_with_a_site_per_second": [4.4, 4.3, 4.3, 4.3], "the_whole_molecule": {"vibrations": "calculated", "entropy_of_adsorption_J_per_mol_K_at_250_C_and_1_bar": -238, "desorption": {"log10_prefactor_per_second_at_250_C": 20.5, "arrhenius_activation_energy_eV_at_250_C": {"r²SCAN+rVV10": 3.82, "rev-vdW-DF2": 3.29, "optB88-vdW": 3.02}, "log10_rate_constant_per_second": {"r²SCAN+rVV10": [-25.0, -16.2, -10.4, -6.1], "rev-vdW-DF2": [-18.7, -11.2, -6.1, -2.5], "optB88-vdW": [-15.5, -8.6, -3.9, -0.6], "spread": [9.5, 7.6, 6.5, 5.5]}}, "log10_share_of_sites_taken_if_it_did_not_react": {"r²SCAN+rVV10": [0.0, 0.0, 0.0, 0.0], "rev-vdW-DF2": [0.0, 0.0, 0.0, 0.0], "optB88-vdW": [0.0, 0.0, 0.0, 0.0], "spread": [0.0, 0.0, 0.0, 0.0]}}, "reactions": [{"equation": "PhNMe₂ → C₈H₁₀N* + H*, by C–H scission", "vibrations": "calculated", "over_its_transition_state_from_the_bound_molecule": {"log10_prefactor_per_second_at_250_C": 13.0, "arrhenius_activation_energy_eV_at_250_C": {"r²SCAN+rVV10": 0.69, "rev-vdW-DF2": 0.66, "optB88-vdW": 0.76}, "log10_rate_constant_per_second": {"r²SCAN+rVV10": [4.9, 6.4, 7.5, 8.3], "rev-vdW-DF2": [5.2, 6.7, 7.7, 8.5], "optB88-vdW": [4.1, 5.8, 6.9, 7.8], "spread": [1.1, 0.9, 0.8, 0.7]}}, "log10_reverse_rate_constant_per_second": {"r²SCAN+rVV10": [-6.1, -2.4, 0.1, 1.9], "rev-vdW-DF2": [-4.1, -0.8, 1.5, 3.1], "optB88-vdW": [-3.6, -0.4, 1.8, 3.4], "spread": [2.5, 2.0, 1.7, 1.5]}, "log10_chance_that_a_colliding_molecule_reacts_before_it_leaves": {"r²SCAN+rVV10": [0.0, 0.0, 0.0, 0.0], "rev-vdW-DF2": [0.0, 0.0, 0.0, 0.0], "optB88-vdW": [0.0, 0.0, 0.0, 0.0], "spread": [0.0, 0.0, 0.0, 0.0]}, "log10_rate_per_site_per_second": {"r²SCAN+rVV10": [4.3, 4.3, 4.3, 4.3], "rev-vdW-DF2": [4.3, 4.3, 4.3, 4.3], "optB88-vdW": [3.9, 4.3, 4.3, 4.3], "spread": [0.4, 0.0, 0.0, 0.0]}}]}, "run_times": ["placing of the adsorbate's starts, by geometry alone: 4 s on 4 vCPUs (Intel Xeon).", "relaxations with a learned potential, and not DFT, 2 runs (84 atoms): 2 to 31 s each on one shared H100.", "anneals by molecular dynamics, and relaxations with a learned potential, and not DFT, 2 runs (84 atoms): 22 to 37 s each on one shared H100.", "search for poses with the learned potential PET-MAD-S 1.6.0 and D3 (84 atoms): 654 s on 16 vCPUs (AMD EPYC).", "r²SCAN+rVV10 relaxation, with the learned potential PET-MAD choosing the steps, 8 runs (64 to 84 atoms): 89 to 508 s each on 16 vCPUs (AMD EPYC, Intel Xeon).", "r²SCAN+rVV10 single point, with a search for lower electronic states, 6 runs (64 to 84 atoms): 486 to 1,823 s each on 16 vCPUs (AMD EPYC, Intel Xeon).", "r²SCAN+rVV10 relaxation of a molecule in the DFT code, with the learned potential PET-MAD choosing the steps (20 atoms): 29 s on 8 vCPUs (AMD EPYC).", "r²SCAN+rVV10 single point of a molecule in the DFT code, with a search for lower electronic states (20 atoms): 43 s on 8 vCPUs (AMD EPYC).", "search for the step's paths with the learned potential PET-MAD and D3(BJ) (84 atoms): 793 s on 32 vCPUs (AMD EPYC).", "r²SCAN+rVV10 search for saddles and their ends in the DFT code, with the learned potential PET-MAD choosing the steps (84 atoms): 5,140 s on 32 vCPUs (Intel Xeon).", "rev-vdW-DF2 single point of a molecule in the DFT code, with a search for lower electronic states (20 atoms): 22 s on 8 vCPUs (AMD EPYC).", "optB88-vdW single point of a molecule in the DFT code, with a search for lower electronic states (20 atoms): 23 s on 8 vCPUs (AMD EPYC).", "RPBE single point of a molecule in the DFT code, with a search for lower electronic states (20 atoms): 14 s on 8 vCPUs (AMD EPYC).", "rev-vdW-DF2 single point, with a search for lower electronic states, 2 runs (64 to 84 atoms): 253 to 1,007 s each on 16 vCPUs (AMD EPYC, Intel Xeon).", "optB88-vdW single point, with a search for lower electronic states, 2 runs (64 to 84 atoms): 310 to 371 s each on 16 vCPUs (AMD EPYC).", "RPBE single point, with a search for lower electronic states, 2 runs (64 to 84 atoms): 242 to 363 s each on 16 vCPUs (AMD EPYC).", "rev-vdW-DF2 single points on 3 structures in the DFT code, with a search for lower electronic states (84 atoms): 2,919 s on 16 vCPUs (Intel Xeon).", "optB88-vdW single points on 3 structures in the DFT code, with a search for lower electronic states (84 atoms): 2,941 s on 16 vCPUs (Intel Xeon).", "RPBE single points on 3 structures in the DFT code, with a search for lower electronic states (84 atoms): 1,102 s on 16 vCPUs (AMD EPYC).", "r²SCAN+rVV10 force constants by finite differences in the DFT code, 14 runs (64 to 84 atoms): 903 to 5,925 s each on 16 vCPUs (AMD EPYC, Intel Xeon).", "r²SCAN+rVV10 force constants by finite differences in the DFT code (20 atoms): 574 s on 8 vCPUs (AMD EPYC)."]}